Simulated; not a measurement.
{"formula": "Ca3Ge4", "space_group": "P6_3/m", "property": "point defect", "of": {"defect": "N on Ge's site", "site": ["Ge", "12i", 0.0897, 0.3462, 0.1049]}, "method": {"name": "r²SCAN supercell at one k-point, searched from several starting structures in PBEsol, corrected for its size, and set against HSE06's band edges", "program": "VASP 6.6.1, with our DFT code for the band edges and the permittivity, and pydefect 0.10.1 for the correction"}, "notes": ["N₂ is taken as no richer than at 1000 K and 1 bar, and all else is at 0 K."], "caution": "Some of these results are doubtful; see the notes after them.", "values": {"host_band_gap_eV": 0.7, "stable_charges": [1, -1], "further_charges_may_be_stable": true, "transition_levels": [{"charges": "+1/-1", "above_valence_band_eV": 0.61, "below_conduction_band_eV": 0.09}], "formation_energy_with_fermi_level_at_valence_band_top_eV": {"+1": 1.56, "-1": 2.78}, "formation_energy_with_fermi_level_in_mid_gap_eV": 1.91, "growth_for_these_energies": {"favours_the_defect": "most", "chemical_potentials_from_elements_at_0_K_eV": {"N": -1.03, "Ge": -0.17}, "in_equilibrium_with": ["the phases into which the crystal would decompose, in its place", "N₂ gas at 1000 K and 1 bar", "solid CaGe from the Materials Project", "solid CaGe₂ from the Materials Project"]}}, "structure": {"cell": {"a": 8.711, "c": 15.166}, "sites": [["Ca", "2a", 0, 0, 0.25], ["Ca", "2b", 0, 0, 0], ["Ca", "2c", "1/3", "2/3", 0.25], ["Ca", "12i", 0.0914, 0.4252, 0.5997], ["Ge", "2d", "2/3", "1/3", 0.25], ["Ge", "4f", "1/3", "2/3", 0.0526], ["Ge", "6h", 0.3697, 0.0563, 0.25], ["Ge", "12i", 0.0897, 0.3462, 0.1049]], "relaxed_in": "r²SCAN", "starting_structure": "a calculated one from the Materials Project"}, "ground_state": {"method": "r²SCAN", "program": "our DFT code", "energy_above_hull_meV_per_atom": 13, "magnetic_order": "none"}, "notes_on_the_results": {"notes": ["Charges from +1 to −1 were calculated, in a supercell of 126 atoms whose images lie 15.1 Å apart. There, at one mean-value k-point, away from Γ, VASP relaxed 13 defect structures with PBEsol, and then, with r²SCAN, the best at each charge that the defect held. A relaxation stops, often at its first step in the second functional, once it is predicted to gain under 4 meV more in the first or 8 meV in the second, and that gain is counted. One that runs out of steps may have up to 50 meV left. The size correction (after Kumagai and Oba) uses a static permittivity of 26 to 30 by axis, from our DFT code's perturbation theory with r²SCAN. That functional gives this crystal a direct gap of only 0.53 eV, so the permittivity is a rough one, from a coarse k-mesh that avoids the points of high symmetry. Of three sites it is on the one that is lowest at a charge of +1, by 0.49 and 0.79 eV in PBEsol. Its other charges were started only there, and on another site its levels may differ. Of the four sites that Ge has, only three were calculated.", "Aligned by the mean electrostatic potential, HSE06's valence-band top lies 0.10 eV below r²SCAN's, and its conduction-band bottom 0.12 eV above r²SCAN's, whose gap is 0.48 eV with the supercell's settings. Unless it is said below, a deep level stays put while those edges move, so its depth changes by that edge's shift.", "The level (+1/−1) takes more than one electron at once, but there the charge 0 lies 0.07 eV higher by a hydrogen-like estimate, so near that a negative U isn't shown.", "At a charge of +1, it has 2 Ge at 1.94 to 1.97 Å and 1 Ca at 2.63 Å, where Ge had 2 Ge at 2.49 to 2.65 Å and 1 Ca at 2.98 Å, and lies 0.9 Å off the site, and one Ge atom has moved 0.9 Å towards the defect's site. At a charge of −1, it has 1 Ge at 1.94 Å and 1 Ca at 2.44 Å, where Ge had 2 Ge at 2.49 to 2.65 Å and 1 Ca at 2.98 Å (of which 1 Ge is now 3.32 Å away), and lies 1.0 Å off the site.", "These energies put the crystal 13 meV per atom above its competing phases of other formulas, which is within the functional's error, so it is taken as level with them, which narrows the chemical potentials' range or fixes them.", "The level (+1/−1) lies so near the conduction-band bottom that the charge −1 may not be stable. Only the nearest neighbours are listed, so longer bonds may be left out.", "The remaining notes are on the crystal's structure and ground state.", "Learned potentials relaxed some other structures of this formula and put them higher, and DFT didn't calculate them, so one may still be lower.", "In r²SCAN, a gap as narrow as this crystal's is often half the real one, or less."], "on_the_method": {"known_error": "Twenty donors' levels were 0.15 eV from measured ones on average, but the seven deeper than 0.1 eV were 0.4 off and the worst 1.4; formation energies were 0.5 eV off for Schottky and Frenkel pairs, nearly all in halides, and a like calculation of neutral oxygen vacancies was 0.8 eV off."}}, "run_times": {"this_property": ["Our DFT code, r²SCAN single point (42 atoms, 18 k-points): 36 s on 4 vCPUs (Intel Xeon).", "Our DFT code, HSE06 single point with band energies (42 atoms, 2×2×2 k-mesh, bands at 3 k-points): 6.2 min on 32 vCPUs (Intel Xeon).", "Our DFT code, r²SCAN single point with band energies (42 atoms, 32 k-points, bands at 4 k-points): 17 s on 16 vCPUs (AMD EPYC).", "Our DFT code, r²SCAN DFPT permittivity and Born charges with their ground state (42 atoms, 18 k-points): 22 min on 16 vCPUs (AMD EPYC).", "Our DFT code, r²SCAN DFPT Γ-point phonons with their ground state (42 atoms, 18 k-points): 5.1 h on 16 vCPUs (AMD EPYC).", "pydefect, finite-size charge corrections, 12 runs: 2 to 3 s each on 4 vCPUs, summing to 32 s.", "Its runs, timed or not, include those on the perfect crystal, and any on an element, but not those behind its hull of competing phases."]}}